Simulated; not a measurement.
{"formula": "BiXeF9", "space_group": "P-1", "property": "relaxed structure and formation energy", "method": {"name": "r²SCAN+rVV10", "program": "dft", "known_error": "On crystals of molecules or chains in our tests, it missed measured formation enthalpies by 0.07 eV per atom and volumes by 3% on average; but in 131 F-rich crystals, r²SCAN+rVV10, mostly without a U, made every volume smaller than the measured one, by 6% on average. Its competing phases and elements may have used any of our builds. Put on one zero, their energies agreed within 0.13 meV per atom in nine of ten, but about one magnetic run in fifty ended in another state."}, "notes": ["The values with spin–orbit coupling rest on a further run, with no atom moved. All the others leave it out. In our tests on four compounds of Pb, formation energies lay 0.12 eV per atom below measured enthalpies on average without the coupling, and 0.03 below with it.", "The hull is built from a list of measured and predicted phases of these elements, in the same method. Most of those were relaxed by a learned potential and then loosely by DFT, which in a few left the potential's cell as it was.", "Without spin–orbit coupling, which lowers free atoms of Tl, Pb, Bi and Po, the cohesive energy is too high.", "The cohesive energy is relative to free atoms, and not to free molecules.", "A label such as F1 counts that element's sites, in the structure's order.", "Our list of phases has no other structure of this formula, so none was compared.", "In a crystal of molecules, the gap in r²SCAN+rVV10 was typically 35 to 45% narrower than by G₀W₀ in our tests."], "structure": {"cell": {"a": 5.577, "b": 7.603, "c": 8.413, "alpha": 79.42, "beta": 69.84, "gamma": 85.88}, "sites": [["Bi", "2i", 0.2082, 0.3445, 0.245], ["Xe", "2i", 0.3037, 0.1676, 0.7144], ["F", "2i", 0.0146, 0.7954, 0.1067], ["F", "2i", 0.0687, 0.1159, 0.2337], ["F", "2i", 0.1418, 0.5527, 0.6752], ["F", "2i", 0.1313, 0.2274, 0.5138], ["F", "2i", 0.269, 0.4441, 0], ["F", "2i", 0.3287, 0.5512, 0.3105], ["F", "2i", 0.3634, 0.8804, 0.4467], ["F", "2i", 0.454, 0.1154, 0.8864], ["F", "2i", 0.4556, 0.7782, 0.787]], "relaxed_in": "r²SCAN+rVV10", "before_relaxation": {"source": "a measured one from the Crystallography Open Database", "space_group": "P-1", "cell": {"a": 5.698, "b": 7.811, "c": 8.729, "alpha": 78.53, "beta": 72.28, "gamma": 87.16}, "sites": [["Bi", "2i", 0.2093, 0.3404, 0.2551], ["Xe", "2i", 0.2946, 0.1693, 0.721], ["F", "2i", 0.011, 0.804, 0.116], ["F", "2i", 0.047, 0.125, 0.254], ["F", "2i", 0.105, 0.555, 0.669], ["F", "2i", 0.154, 0.233, 0.503], ["F", "2i", 0.259, 0.438, 0.023], ["F", "2i", 0.369, 0.536, 0.297], ["F", "2i", 0.379, 0.865, 0.423], ["F", "2i", 0.442, 0.12, 0.88], ["F", "2i", 0.473, 0.783, 0.787]]}}, "values": {"formation_energy_eV_per_atom": -1.427, "energy_above_hull_meV_per_atom": 41, "cohesive_energy_eV_per_atom": 2.38, "band_gap_eV": 2.67, "gap_is_direct": true, "least_direct_gap_eV": 2.67, "density_g_per_cm3": 5.16, "volume_Å3_per_atom": 14.96, "magnetic_order": "none", "formation_energy_with_spin_orbit_eV_per_atom": -1.388, "band_gap_with_spin_orbit_eV": 2.73, "least_direct_gap_with_spin_orbit_eV": 2.73, "dimensions_of_bonding": 0, "is_polar": false, "nearest_neighbours_Å": {"Xe–F": 1.88, "Bi–F": 1.98}, "neighbours": {"Bi": "6 F (1 at 1.98, 4 at 1.99 and 1 at 2.18 Å) [BiF₆ octahedron, angles 84 to 98°]", "Xe": "4 F (3 at 1.88 to 1.94 and 1 at 2.18 Å)", "F1, F7 and F8": "1 Xe at 1.88 to 1.94 Å", "F2, F3, F5, F6 and F9": "1 Bi at 1.98 to 1.99 Å", "F4": "1 Bi at 2.18 Å and 1 Xe at 2.18 Å (Bi–F–Xe 143°)"}, "lowest_mixture_of_other_formulas": [{"formula": "XeF6", "space_group": "P2_1/c", "share_of_atoms": 0.636, "formation_energy_eV_per_atom": -0.781, "structure_is_from": "the Materials Project"}, {"formula": "BiF3", "space_group": "Pnma", "share_of_atoms": 0.364, "formation_energy_eV_per_atom": -2.671, "structure_is_from": "the Materials Project"}], "energy_above_that_mixture_meV_per_atom": 41}, "measured": ["Measured at an unlisted temperature: a = 5.698 Å, b = 7.811 Å, c = 8.729 Å, α = 78.53°, β = 72.28° and γ = 87.16° (Gillespie et al., Journal of the Chemical Society. Dalton Transactions, Inorganic Chemistry, page 2234, 1977; COD 4031458). The relaxed volume is 9.2% smaller. In the measured cell, the relaxed fractional coordinates put every atom within 0.26 Å of its measured place. One Bi atom's 6 nearest F in the measured crystal lie at a mean of 1.98 Å, and in the relaxed one the same atoms lie at a mean of 2.02 Å. Either the calculation or the measurement may be at fault, since published coordinates are often much less sure than the cell.", "Measured: density 4.69 g/cm³ (single crystal, calculated from X-ray cell, X-ray diffraction)."], "notes_on_the_results": {"notes": ["DFT reaches this structure both by itself and after a learned potential has taken the relaxation's first steps. No distortion of lower symmetry was looked for, except any that an order of spins or orbitals brings, so the crystal may be unstable against one.", "Its volume ends 9% smaller than in the measured structure from which it began. The calculation leaves out thermal and zero-point expansion.", "Through its 6 F, Bi shares a corner with 1 Xe. Through its 4 F, Xe shares a corner with 1 Bi.", "The strongest bonds, judged by their lengths, form separate BiXeF₉ groups, and the shortest contact between those is F–F at 2.51 Å.", "The formation energy is relative to rhombohedral Bi, Xe atoms and F₂ molecules.", "No moments survive from a start with parallel spins.", "The band gap is direct, at the zone-boundary point k = (0.5, 0, 0.5). The valence bands are as high at a point near k = (0.4, 0.03, −0.26), to within 0.01 eV. Here k is in the reciprocal axes of the conventional cell."]}, "run_times": {"relaxation_and_ground_state": ["The learned potential PET-MAD, first guess at the structure, which DFT may not use (22 atoms): 17 s on 4 vCPUs (AMD EPYC).", "r²SCAN+rVV10 single point, 2 runs (22 atoms, 36 k-points, spin-polarised): 9 to 12 s each on 16 vCPUs (AMD EPYC).", "r²SCAN+rVV10 single point (22 atoms, 24 k-points): 13 s on 4 vCPUs (AMD EPYC).", "r²SCAN+rVV10 relaxation, 4 runs (22 atoms): from 7 s (24 k-points, 2 steps) to 23 s (36 k-points, 12 steps) on 16 vCPUs (AMD EPYC), summing to 64 s.", "r²SCAN+rVV10 single point with band energies, 2 runs (22 atoms, 36 k-points): 12 s (bands at 69 k-points) and 15 s (bands at 149 k-points) on 16 vCPUs (AMD EPYC).", "r²SCAN+rVV10+SOC single point with band energies (22 atoms, 24 k-points, bands at 12 k-points): 70 s on 16 vCPUs (Intel Xeon).", "Together these used 51 vCPU-minutes."]}}